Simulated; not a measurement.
{"formula": "CsLaTeCl2", "space_group": "Cmcm", "property": "orbital make-up of the electronic states", "method": {"name": "r²SCAN+rVV10, with Löwdin's projections of the states", "program": "our DFT code", "known_error": "In our tests on 61 crystals, our DFT code and VASP agreed within 0.05 eV on a centre and 1 point on a share nine times in ten, but another choice of orbitals often changes a share by 10 to 60% of itself, and typically moves a centre by 0.1 eV, or by 0.3 for an early metal's d and 0.7 for a metal's p."}, "notes": ["Our DFT code projects the states on free atoms' orbitals, made orthogonal by Löwdin's method, and our own script averages over energy, so counts and shares are approximate.", "A shell's centre is the mean energy of the middle 80% of its filled states, over all its element's atoms, and its marks are the means around their 10% and 90% points. Its count includes its share of the bonds, so a formally empty shell has one too.", "Energies are from the valence-band top, and states are counted down to −12 eV, or −17 for Cs 5p, La 5d, Te 5s, Te 5p and Cl 3p. A shell may have gaps between its marks, so its centre is a mean and needn't be a level. Weight in a distant band can pull a mark far out, and the centre too.", "The shares of the highest filled and the lowest empty state are means over any states that are degenerate with them. Those within 0.3 eV can differ, since a flatter band nearby can outweigh that state.", "The rest of the states lies in shells that aren't named, such as most elements' outer s, or in no orbital, as between the atoms. Most metals' empty p shells aren't projected on, so their neighbours' counts and shares take in part of that weight.", "The empty d shell of Cs isn't projected on, so the other atoms' shares take in part of that weight.", "The d shell of La is wide enough to take in part of the neighbours' states, so its weight in the filled states can be too high.", "The f shell of La is empty in the free atom, so its count is mixed in from other states, and its weight in the filled states depends much on the projection.", "r²SCAN puts the empty f levels of La too low, so their share of the lowest empty states can be too high.", "These states are calculated without spin–orbit coupling, which would split Cs 5p and Te 5p.", "The remaining notes are on the crystal's structure and ground state.", "The gap in r²SCAN+rVV10 is typically 20 to 30% too narrow, by our tests.", "With spin–orbit coupling a gap in r²SCAN+rVV10 is usually too narrow, so it needn't be nearer the real one than the gap without."], "structure": {"cell": {"a": 4.61, "b": 18.206, "c": 9.234}, "sites": [["Cs", "4c", 0, 0.2805, 0.25], ["La", "4a", 0, 0, 0], ["Te", "4c", 0, 0.5051, 0.25], ["Cl", "8f", 0, 0.1505, 0.514]], "relaxed_in": "r²SCAN+rVV10", "starting_structure": "a calculated one from the Alexandria database"}, "values": {"filled_shells": {"Cs 5p": {"electrons_per_atom": 6.0, "centre_eV": -7.11, "lower_mark_eV": -7.3, "upper_mark_eV": -6.7}, "La 5d": {"electrons_per_atom": 1.7, "centre_eV": null, "lower_mark_eV": null, "upper_mark_eV": -0.5}, "La 4f": {"electrons_per_atom": 0.2, "centre_eV": -1.2, "lower_mark_eV": -2.4, "upper_mark_eV": -0.1}, "Te 5s": {"electrons_per_atom": 1.7, "centre_eV": -9.3, "lower_mark_eV": -9.5, "upper_mark_eV": -9.1}, "Te 5p": {"electrons_per_atom": 4.7, "centre_eV": -0.81, "lower_mark_eV": -2.0, "upper_mark_eV": -0.1}, "Cl 3p": {"electrons_per_atom": 5.6, "centre_eV": -2.29, "lower_mark_eV": -3.0, "upper_mark_eV": -1.9}}, "shares_within_0.3_eV_of_the_valence_band_top_percent": {"Te 5p": 79, "Cl 3p": 10, "La 5d": 6, "La 4f": 2, "the rest": 2}, "shares_within_0.3_eV_of_the_conduction_band_bottom_percent": {"La 5d": 90, "La 4f": 4, "Te 5p": 3, "the rest": 3}, "shares_of_the_highest_filled_state_percent": {"Te 5p": 93, "La 4f": 4, "the rest": 2}, "shares_of_the_lowest_empty_state_percent": {"La 5d": 97, "the rest": 3}}, "ground_state": {"method": "r²SCAN+rVV10", "program": "our DFT code", "energy_above_hull_meV_per_atom": 80, "magnetic_order": "none"}, "notes_on_the_results": {"notes": ["Part of La 5d lies far down, among the s bands, which pull its lower mark down to −10.6 eV, and can pull its centre too, which comes out at −2.55 eV, so neither is given as a value.", "The highest energy at which Cs 5p holds most of the states is −6.96 eV, and the next band begins 3.65 eV above that."]}, "run_times": {"this_property": ["Our DFT code, r²SCAN+rVV10 single point with density of states (10 atoms, 108 k-points, 1,014-point k-mesh for the density of states): 63 s on 16 vCPUs (Intel Xeon)."]}}